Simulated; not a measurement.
{"formula": "AlSiP3", "space_group": "Pnma", "property": "pair of antisites", "of": {"defect": "Al and Si on each other's sites", "charge": 0}, "method": {"name": "r²SCAN supercell, relaxed in a fixed cell", "program": "dft", "known_error": "It wasn't checked against measurement; in seven tests a larger cell changed it by up to 0.34 eV, and may change it by more where the two atoms aren't neighbours or leave their sites."}, "notes": ["Two nearby atoms of unlike elements, from among Al and Si, were exchanged in a supercell of 80 atoms that repeats every 11.8 Å, and all atoms were relaxed in the fixed cell.", "Only the neutral defect was calculated, though in a crystal with a gap a charged one may cost less."], "values": {"energy_to_exchange_two_nearby_atoms_eV": 0.99}, "structure": {"cell": {"a": 5.887, "b": 9.886, "c": 6.113}, "sites": [["Al", "4a", 0, 0, 0], ["Si", "4c", 0.0001, 0.25, 0.4378], ["P", "4c", 0.1136, 0.25, 0.0878], ["P", "8d", 0.1101, 0.0588, 0.6069]], "relaxed_in": "r²SCAN", "starting_structure": "a measured one from the Crystallography Open Database"}, "ground_state": {"method": "r²SCAN", "program": "dft", "energy_above_hull_meV_per_atom": 12, "magnetic_order": "none"}, "notes_on_the_results": {"notes": ["The cheapest pair is Al–Si (3.86 Å), whose exchange takes 0.99 eV.", "The mean distance to the atoms that were nearest to each site goes from 2.54 to 2.49 Å with Si on Al's site and from 2.26 to 2.34 Å with Al on Si's site.", "The crystal's gap in r²SCAN is 0.52 eV, and the swap leaves no level deep in it, and no free electrons or holes.", "A learned potential (PET-OMat) gave DFT its first guesses, and found no other low minimum by pushing the atoms around this pair, leaving aside any in which it goes back. Also relaxed: Al–Si (3.64 Å), 0.04 eV higher.", "The remaining notes are on the crystal's structure and ground state.", "At its size, the gap in r²SCAN is typically 20 to 40% too narrow, by our tests, and can be under half the real one."]}, "run_times": {"this_property": ["The learned potential PET-OMat, relaxations of a supercell with an antisite pair (80 atoms, 2 defect positions): 40 s on 16 vCPUs (AMD EPYC).", "r²SCAN relaxation in a fixed cell, 3 runs (80 atoms, 8 k-points): from 2.5 min to 2.9 min (both of those: 4 steps) on 16 vCPUs, summing to 8.0 min.", "r²SCAN single point, 6 runs (80 atoms): from 87 s (32 k-points) to 3.6 min (8 k-points, spin-polarised) on 16 vCPUs, summing to 15 min.", "r²SCAN single point, 2 runs (20 atoms): 14 s (32 k-points) and 29 s (128 k-points) on 4 vCPUs (Intel Xeon).", "Together these used 6.4 vCPU-hours.", "Its runs, timed or not, include those on the perfect crystal."]}}